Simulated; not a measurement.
{"formula": "Mn2O3F", "space_group": "Cmcm", "property": "relaxed structure and formation energy", "method": {"name": "r²SCAN+U (U = 1.7 eV on Mn)", "program": "dft", "known_error": "On oxides and halides with a U in our tests, it missed measured formation enthalpies by 0.03 eV per atom and volumes by 1% on average. Its competing phases and elements may have used any of our builds. Put on one zero, their energies agreed within 0.13 meV per atom in nine of ten, but about one magnetic run in fifty ended in another state."}, "notes": ["A learned potential took the relaxation's first steps, and DFT finished it. No distortion of lower symmetry was looked for, except any that an order of spins or orbitals brings, so the crystal may be unstable against one.", "The hull is built from a list of measured and predicted phases of these elements, in the same method. Most of those were relaxed by a learned potential and then loosely by DFT, which in a few left the potential's cell as it was.", "The energies of the metals with a U, and of O₂, F₂ and Cl₂, each have a shift that is fitted to measured formation enthalpies.", "In our tests on fluorides of Cr and Co, the method favoured the metal's higher valence by about 0.2 eV per metal atom, which bears on the energy above the hull.", "A label such as Mn1 counts that element's sites, in the structure's order.", "The formation energy is relative to Mn's fitted energy, O₂'s fitted energy and F₂'s fitted energy.", "The relaxed crystal is itself among the listed phases, one from the Materials Project.", "In our tests on oxides, the gap in r²SCAN with a U missed measured ones by 0.5 eV on average, and was about as often too wide as too narrow.", "r²SCAN+U can choose the wrong magnetic order, or give one to a crystal that really has none."], "caution": "Some of these results are doubtful; see the notes after them.", "structure": {"cell": {"a": 6.249, "b": 6.478, "c": 5.918}, "sites": [["Mn", "4a", 0, 0, 0], ["Mn", "4c", 0, 0.4762, 0.25], ["O", "4c", 0, 0.1882, 0.25], ["O", "8e", 0.3081, 0, 0], ["F", "4c", 0, 0.7751, 0.25]], "relaxed_in": "r²SCAN+U (U = 1.7 eV on Mn)", "before_relaxation": {"source": "a calculated one from the Materials Project", "space_group": "Cmcm", "cell": {"a": 6.331, "b": 6.578, "c": 6.018}, "sites": [["Mn", "4a", 0, 0, 0], ["Mn", "4c", 0, 0.4756, 0.25], ["O", "4c", 0, 0.1871, 0.25], ["O", "8e", 0.308, 0, 0], ["F", "4c", 0, 0.7797, 0.25]]}}, "values": {"formation_energy_eV_per_atom": -2.074, "energy_above_hull_meV_per_atom": 41, "band_gap_eV": 0.24, "gap_is_direct": false, "least_direct_gap_eV": 0.33, "density_g_per_cm3": 4.9, "volume_Å3_per_atom": 9.98, "magnetic_order": "ferromagnetic", "kind_of_order_is_decided_in_this_method": true, "net_moment_μB_per_formula_unit": 7.0, "dimensions_of_bonding": 3, "is_polar": false, "nearest_neighbours_Å": {"Mn–O": 1.87, "Mn–F": 1.94}, "neighbours": {"Mn1": "4 O (2 at 1.92 and 2 at 1.93 Å) and 2 F at 2.08 Å [MnO₄F₂ octahedron, angles 84 to 96°]", "Mn2": "5 O (1 at 1.87 and 4 at 1.91 Å) and 1 F at 1.94 Å [MnO₅F octahedron, angles 78 to 101°]", "O1": "3 Mn (1 at 1.87 and 2 at 1.92 Å)", "O2": "3 Mn (2 at 1.91 and 1 at 1.93 Å)", "F": "3 Mn (1 at 1.94 and 2 at 2.08 Å)"}, "shortest_distances_of_other_pairs_Å": {"Mn–Mn": 2.96}, "lowest_mixture_of_other_formulas": [{"formula": "MnO2", "space_group": "P4_2/mnm", "share_of_atoms": 0.75, "formation_energy_eV_per_atom": -1.836, "structure_is_from": "the Materials Project"}, {"formula": "MnF2", "space_group": "P4_2/mnm", "share_of_atoms": 0.25, "formation_energy_eV_per_atom": -2.953, "structure_is_from": "the Materials Project"}], "energy_above_that_mixture_meV_per_atom": 41}, "notes_on_the_results": {"notes": ["Through its 4 O and 2 F, Mn1 shares edges with 2 Mn, and corners with 8 Mn (Mn–O/F–Mn 129 to 135°). Through its 5 O and 1 F, Mn2 shares edges with 2 Mn, and corners with 8 Mn (Mn–O/F–Mn 129 to 135°).", "Another structure of this formula, one from the Materials Project in space group Amm2, lies 8 meV per atom below the crystal. That structure has a formation energy of −2.081 eV per atom and 10.4 Å³ per atom, and is listed with 6 atoms in its primitive cell. On its own mesh of k-points, that structure's gap is 0.7 eV in r²SCAN+U (a full calculation may find another magnetic order, and a gap that differs by about 1 eV).", "The gap depends on the magnetic order: on the k-points of the final runs in r²SCAN+U, an order with opposed spins at +12.4 meV per Mn has a gap about 0.4 eV wider than the given order's.", "Occupations of the d shells' natural orbitals, out of 1 for each spin, with U = 1.7 eV on Mn: Mn1, majority 0.99 × 3, 0.95, 0.49 and minority 0.24, 0.13, 0.10, 0.06, 0.05; Mn2, majority 0.99 × 3, 0.53, 0.50 and minority 0.31, 0.25, 0.14, 0.13, 0.08.", "The electrons with a U may settle in several states, and this is the lowest that a search found in this cell.", "The band gap is indirect, from a point near k = (0.56, 0, 0.48) to a point near k = (0, 0.19, 0). Both edges of the gap belong to the majority spin. The least direct gap within one spin lies at a point near k = (0, 0.19, 0). Here k is in the reciprocal axes of the conventional cell."]}, "run_times": {"relaxation_and_ground_state": ["The learned potential PET-OMat, first guess at the structure, which DFT may not use (12 atoms): 8 s on 4 vCPUs (Intel Xeon).", "r²SCAN+U single point, 18 runs (12 atoms, spin-polarised): from 6 s (48 k-points, light settings) to 21 s (320 k-points) on 4 vCPUs (AMD EPYC), summing to 3.6 min.", "r²SCAN+U single point, 13 runs (spin-polarised): from 8 s (12 atoms, 384 k-points) to 29 s (48 atoms, 80 k-points) on 16 vCPUs (AMD EPYC), summing to 2.9 min.", "r²SCAN+U search for the lowest filling of the orbitals, 2 runs (12 atoms, 32 k-points, spin-polarised, light settings): 9 to 13 s each on 4 vCPUs (AMD EPYC).", "r²SCAN+U relaxation, 5 runs (spin-polarised): from 10 s (12 atoms, 150 k-points, 5 steps) to 30 s (48 atoms, 48 k-points, 5 steps) on 16 vCPUs (AMD EPYC), summing to 89 s.", "r²SCAN+U single point with band energies, 2 runs (12 atoms, 320 k-points, spin-polarised): 9 s (bands at 23 k-points) and 14 s (bands at 190 k-points) on 16 vCPUs (AMD EPYC).", "r²SCAN+U single point with band energies (12 atoms, 320 k-points, bands at 10 k-points, spin-polarised): 24 s on 4 vCPUs (AMD EPYC).", "Together these used 95 vCPU-minutes."]}}